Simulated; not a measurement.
{"formula": "MgBeSn2As4", "space_group": "I-4", "property": "lattice thermal conductivity", "of": {"temperature_K": 600}, "method": {"name": "the phonons' Boltzmann equation with three-phonon, four-phonon and isotope scattering, and wave-like tunnelling between branches, on forces from r²SCAN+rVV10", "program": "The DFT code, phono3py 4.13 and FourPhonon 1.3, with our own scripts for the force constants", "known_error": "In our test of r²SCAN near 300 K on 44 crystals that are bonded in three dimensions, it lay typically 13% above single crystals' measured values and 50% above polycrystals', and one in ten was off by a factor of 2."}, "notes": ["Mg and Be are ordered here on sites with like surroundings, over which a real sample may mix them at random. The conductivity is the ordered model's. Scattering by disorder is left out, so the disordered alloy's may be several times lower, above all where it mixes unlike masses.", "The conductivity is a mean over directions, for the perfect lattice as it is at 0 K, whether or not that survives to this temperature.", "The force constants were fitted to the forces in 178 randomly displaced supercells, with Born charges found by perturbation theory with r²SCAN.", "The strongest bonds set the cubic forces' share, which says little of a loosely held atom.", "The carriers' medians are weighted by the heat that each mode carries, and that of the free path needn't be the product of the other two. These medians follow whichever modes still carry the heat, so more scattering can raise them.", "Branches are counted from the lowest at each wavevector.", "The phonons' mesh has 1,210 wavevectors, and a listed mode's share of the heat is that of all its equivalent wavevectors together. The modes nearest Γ also stand for the longer waves that the mesh misses, so their shares, and those of the lowest frequencies, depend on the mesh. The four-phonon rates are sampled at random, so the lifetime and share of a mode that is scattered mostly that way can be far off.", "Tunnelling between branches is in the conductivity, and is left out of the shares of the heat and of the medians.", "The grains' walls are taken to scatter every phonon. The values by axis within one grain have the bulk crystal's tunnelling.", "An element's sites are numbered in the order in which the structure lists them.", "Wavevectors q are in the reciprocal axes of the conventional cell.", "The values leave out spin–orbit coupling.", "The remaining notes are on the crystal's structure and ground state.", "With spin–orbit coupling a gap in r²SCAN+rVV10 is usually too narrow, so it needn't be nearer the real one than the gap without."], "caution": "The crystal's structure or ground state is in some doubt; see the notes after the results.", "structure": {"cell": {"a": 5.787, "c": 11.729}, "sites": [["Mg", "2a", 0, 0, 0], ["Be", "2c", 0, 0.5, 0.25], ["Sn", "2b", 0, 0, 0.5], ["Sn", "2d", 0, 0.5, 0.75], ["As", "8g", 0.2217, 0.273, 0.1341]], "relaxed_in": "r²SCAN+rVV10", "starting_structure": "a calculated one from the Open Quantum Materials Database"}, "values": {"conductivity_W_per_m_K": 7.1, "conductivity_by_axis_W_per_m_K": {"a": 7.3, "b": 7.3, "c": 6.6}, "isotopically_pure_conductivity_W_per_m_K": 7.2, "conductivity_in_100_nm_grains_W_per_m_K": 3.5, "conductivity_by_axis_within_one_100_nm_grain_W_per_m_K": {"a": 3.7, "b": 3.7, "c": 3.2}, "frequency_below_which_heat_is_carried_in_100_nm_grains_cm-1": {"50%": 54, "90%": 118}, "percent_of_heat_by_the_lowest_three_branches_in_100_nm_grains": 65, "lattice_thermal_diffusivity_mm2_per_s": 4.3, "isochoric_heat_capacity_MJ_per_m3_K": 1.64, "heat_carriers": {"median_free_path_nm": 92, "median_speed_km_per_s": 2.2, "median_lifetime_ps": 37, "percent_of_heat_capacity_that_carries_half_the_heat": 0.76}, "frequency_below_which_heat_is_carried_cm-1": {"50%": 40, "90%": 91}, "percent_of_heat_by_frequency_cm-1": {"0 to 20": 15, "20 to 40": 34, "40 to 60": 29, "60 to 80": 8, "80 to 100": 6, "100 to 120": 3, "120 to 140": 2, "over 140": 3}, "percent_of_heat_by_branch": {"1": 31, "2": 25, "3": 25, "4": 4, "5": 3, "6": 3, "7 to 24": 9}, "modes_that_carry_the_most_heat": [{"branch": 3, "at": "q = (1/11, 0, 0)", "equivalent_wavevectors": 4, "frequency_cm-1": 22, "speed_km_per_s": 4.2, "lifetime_ps": 190, "percent_of_heat": 5.8}, {"branch": 1, "at": "q = (1/11, 0, 0)", "equivalent_wavevectors": 4, "frequency_cm-1": 15, "speed_km_per_s": 2.8, "lifetime_ps": 280, "percent_of_heat": 3.9}, {"branch": 1, "at": "q = (1/11, 0, 1/5)", "equivalent_wavevectors": 8, "frequency_cm-1": 16, "speed_km_per_s": 2.1, "lifetime_ps": 260, "percent_of_heat": 3.7}, {"branch": 2, "at": "q = (1/11, 0, 0)", "equivalent_wavevectors": 4, "frequency_cm-1": 15, "speed_km_per_s": 2.9, "lifetime_ps": 200, "percent_of_heat": 2.9}, {"branch": 3, "at": "q = (0, 0, 1/5)", "equivalent_wavevectors": 2, "frequency_cm-1": 25, "speed_km_per_s": 4.4, "lifetime_ps": 150, "percent_of_heat": 2.8}, {"branch": 3, "at": "q = (1/11, 0, 1/5)", "equivalent_wavevectors": 8, "frequency_cm-1": 36, "speed_km_per_s": 4.4, "lifetime_ps": 45, "percent_of_heat": 2.8}, {"branch": 2, "at": "q = (1/11, 0, 1/5)", "equivalent_wavevectors": 8, "frequency_cm-1": 23, "speed_km_per_s": 2.9, "lifetime_ps": 76, "percent_of_heat": 2.0}, {"branch": 1, "at": "q = (1/11, 1/11, 0)", "equivalent_wavevectors": 4, "frequency_cm-1": 14, "speed_km_per_s": 1.9, "lifetime_ps": 320, "percent_of_heat": 1.8}], "heat_capacity_weighted_anharmonic_linewidth_percent_of_frequency": 1.8, "that_linewidth_without_four_phonon_scattering_percent": 0.7, "cubic_forces_at_classical_thermal_displacements_percent_of_harmonic": 25, "four_phonon_percent_of_heat_carrying_phonons_scattering": 17, "tunnelling_percent_of_conductivity": 1}, "ground_state": {"method": "r²SCAN+rVV10", "program": "dft", "energy_above_hull_meV_per_atom": 23, "magnetic_order": "none"}, "notes_on_the_results": {"notes": ["The conductivity would be 24% higher without four-phonon scattering, and unchanged in the relaxation-time approximation.", "Our own correction for the longest sound waves, which phono3py's mesh samples poorly, gives 14% of the conductivity.", "By the fitted force constants, the lowest optical mode at Γ is 71 cm⁻¹, moving the atoms mostly perpendicular to c, with 50% of its kinetic energy on Sn (28% on Sn2 and 22% on Sn1) and 45% on As; and the lowest mode of the waves that double the cell, at q = (1/2, 1/2, 0), is 49 cm⁻¹, with 54% of its kinetic energy on Sn (37% on Sn1 and 17% on Sn2) and 44% on As.", "A separate calculation of its harmonic spectrum, by frozen waves, found no imaginary mode at its own wavevectors.", "The remaining notes are on the crystal's structure and ground state.", "At its size, the gap in r²SCAN+rVV10 is typically 20 to 40% too narrow, by our tests, and can be under half the real one."]}, "run_times": {"this_property": ["Drawing of randomly displaced supercells: 1 s on 4 vCPUs (Intel Xeon).", "r²SCAN+rVV10 single point, 134 runs: from 9 s (24 atoms, 12 k-points) to 1.9 min (40 atoms, 12 k-points) on 4 vCPUs, summing to 54 min.", "r²SCAN+rVV10 single point, 48 runs: from 6 s (32 atoms, 9 k-points) to 28 s (40 atoms, 9 k-points) on 16 vCPUs, summing to 8.0 min.", "r²SCAN DFPT permittivity and Born charges with their ground state (8 atoms, 128 k-points, 9×9×9 k-mesh for the density and further k-points of its own for the field's response): 2.8 min on 4 vCPUs (AMD EPYC 9R45).", "phono3py and FourPhonon, phonon Boltzmann transport with three-phonon scattering and randomly sampled four-phonon processes, after a fit of force constants to given forces (8 atoms, 1,210 three-phonon q-points): 4.1 min on 16 vCPUs (AMD EPYC).", "Together these used 7.0 vCPU-hours."]}}